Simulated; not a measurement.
{"series": "Dopants on 1.11% of the O sites of β-Ga₂O₃ (6.3×10²⁰ cm⁻³)", "what_changes": "the dopant", "about": "These values are gathered from the members' own records, and the series may have further members that aren't given here. A pair of members is compared in the methods that have both. The methods disagree on it if two put it in opposite orders, each by more than any stated margin, and it's otherwise too close to tell if one is within that margin. Signs are counted likewise. A percentage is null where the mean size is within the margin. Agreement between methods doesn't show that they're right.", "quantities": [{"quantity": "free electrons for each dopant, with holes negative", "methods_and_checks": ["Plane-wave PAW calculations in VASP 6.6.1 (our patched build) of ordered supercells with the undoped lattice, on r²SCAN's structures (with rVV10 in a layered host), with no spin–orbit coupling. Our own script unfolds their bands onto the host's."], "members": [{"member": "H", "note": "It takes the site O 4i, beside 3 Ga (1 of them tetrahedral). Another site or form lies close, and the other methods might prefer it.", "r²SCAN": 1.0, "TASK": 1.0, "LAK": 1.0}, {"member": "F", "note": "It takes the site O 4i, beside 3 Ga (1 of them tetrahedral). Another site or form lies close, and the other methods might prefer it.", "r²SCAN": 1.0, "TASK": 1.0, "LAK": 1.0}, {"member": "S", "note": "It takes the site O 4i, beside 3 Ga (1 of them tetrahedral). In r²SCAN, TASK and LAK other states lie between the host's edges, so the cell's own gap is narrower.", "r²SCAN": 0.0, "TASK": 0.0, "LAK": 0.0}, {"member": "Cl", "note": "It takes the site O 4i, beside 3 Ga (1 of them tetrahedral).", "r²SCAN": 1.0, "TASK": 1.0, "LAK": 1.0}, {"member": "Se", "note": "It takes the site O 4i, beside 3 Ga (1 of them tetrahedral). In r²SCAN, TASK and LAK other states lie between the host's edges, so the cell's own gap is narrower.", "r²SCAN": 0.0, "TASK": 0.0, "LAK": 0.0}, {"member": "Br", "note": "It takes the site O 4i, beside 3 Ga (1 of them tetrahedral).", "r²SCAN": 1.0, "TASK": 1.0, "LAK": 1.0}, {"member": "I", "note": "It takes the site O 4i, beside 3 Ga (1 of them tetrahedral).", "r²SCAN": 1.0, "TASK": 1.0, "LAK": 1.0}], "agreement": {"margin": 0.15, "all methods": {"on_each_member's_sign": {"agree": 5, "disagree": 0, "too_close_to_tell": 2}, "on_each_pair's_order": {"agree": 10, "disagree": 0, "too_close_to_tell": 11}}, "TASK against r²SCAN": {"on_each_member's_sign": {"agree": 5, "disagree": 0, "too_close_to_tell": 2}, "on_each_pair's_order": {"agree": 10, "disagree": 0, "too_close_to_tell": 11}, "mean_difference": 0.0, "mean_absolute_difference_as_percent_of_the_mean_size": 0.0, "mean_absolute_difference_in_changes_between_members_as_percent_of_their_mean_size": 0.0}, "LAK against r²SCAN": {"on_each_member's_sign": {"agree": 5, "disagree": 0, "too_close_to_tell": 2}, "on_each_pair's_order": {"agree": 10, "disagree": 0, "too_close_to_tell": 11}, "mean_difference": 0.0, "mean_absolute_difference_as_percent_of_the_mean_size": 0.0, "mean_absolute_difference_in_changes_between_members_as_percent_of_their_mean_size": 0.0}}}, {"quantity": "the gap between the cell's own filled and empty bands, at the undoped lattice, in eV", "methods_and_checks": ["Plane-wave PAW calculations in VASP 6.6.1 (our patched build) of ordered supercells with the undoped lattice, on r²SCAN's structures (with rVV10 in a layered host), with no spin–orbit coupling. Our own script unfolds their bands onto the host's. It's over the k-points that were run, and counts the dopant's own bands. It's negative where they overlap, and isn't given where the carriers are clearly free or a band is partly filled. "], "members": [{"member": "H", "note": "It takes the site O 4i, beside 3 Ga (1 of them tetrahedral). Another site or form lies close, and the other methods might prefer it."}, {"member": "F", "note": "It takes the site O 4i, beside 3 Ga (1 of them tetrahedral). Another site or form lies close, and the other methods might prefer it."}, {"member": "S", "note": "It takes the site O 4i, beside 3 Ga (1 of them tetrahedral). In r²SCAN, TASK and LAK other states lie between the host's edges, so the cell's own gap is narrower.", "r²SCAN": 2.601, "TASK": 3.634, "LAK": 2.92}, {"member": "Cl", "note": "It takes the site O 4i, beside 3 Ga (1 of them tetrahedral)."}, {"member": "Se", "note": "It takes the site O 4i, beside 3 Ga (1 of them tetrahedral). In r²SCAN, TASK and LAK other states lie between the host's edges, so the cell's own gap is narrower.", "r²SCAN": 2.315, "TASK": 3.316, "LAK": 2.613}, {"member": "Br", "note": "It takes the site O 4i, beside 3 Ga (1 of them tetrahedral)."}, {"member": "I", "note": "It takes the site O 4i, beside 3 Ga (1 of them tetrahedral)."}], "agreement": {"margin": 0.01, "all methods": {"on_each_member's_sign": {"agree": 2, "disagree": 0}, "on_each_pair's_order": {"agree": 1, "disagree": 0}}, "TASK against r²SCAN": {"on_each_member's_sign": {"agree": 2, "disagree": 0}, "on_each_pair's_order": {"agree": 1, "disagree": 0}, "mean_difference": 1.02, "mean_absolute_difference_as_percent_of_the_mean_size": 41.4, "mean_absolute_difference_in_changes_between_members_as_percent_of_their_mean_size": 11.2}, "LAK against r²SCAN": {"on_each_member's_sign": {"agree": 2, "disagree": 0}, "on_each_pair's_order": {"agree": 1, "disagree": 0}, "mean_difference": 0.308, "mean_absolute_difference_as_percent_of_the_mean_size": 12.6, "mean_absolute_difference_in_changes_between_members_as_percent_of_their_mean_size": 7.3}}}, {"quantity": "the change in the gap between the host's band edges, at the undoped lattice, in eV", "methods_and_checks": ["Plane-wave PAW calculations in VASP 6.6.1 (our patched build) of ordered supercells with the undoped lattice, on r²SCAN's structures (with rVV10 in a layered host), with no spin–orbit coupling. Our own script unfolds their bands onto the host's. None of these functionals has the carriers' dynamical screening, which narrows a real doped crystal's gap, and only the hybrid has part of their exchange. The gap's narrowing by carriers missed our check: for Si in β-Ga₂O₃ and Zn in GaAs, HSE06 gave only about 12% of that inferred from measurements, and the meta-GGAs about 5%. For 11 isovalent dopants in tetrahedral hosts and In₂O₃, HSE06's change of gap, with the lattice free, always had the measured sign, and a median error of 0.02 eV, or 18% (15 to 34% in the meta-GGAs). It missed our check on the differences between one host's dopants. The array's shape matters. For 147 dopants in two shapes of cell, scaled to one concentration, r²SCAN's change of gap differed by a median of 0.012 eV (28% of it), and for one in ten by over 0.04 eV, or more than its own size. The edges are the host's own, at a point 0.70 Å⁻¹ from Γ and at Γ, and each is the mean of any states that the dopant splits, at one k-point of the cell. Its own states, a split-off one or another valley may lie further into the gap."], "members": [{"member": "H", "note": "It takes the site O 4i, beside 3 Ga (1 of them tetrahedral). Another site or form lies close, and the other methods might prefer it.", "r²SCAN": 0.081, "TASK": 0.05, "LAK": 0.079}, {"member": "F", "note": "It takes the site O 4i, beside 3 Ga (1 of them tetrahedral). Another site or form lies close, and the other methods might prefer it.", "r²SCAN": -0.041, "TASK": -0.054, "LAK": -0.042}, {"member": "S", "note": "It takes the site O 4i, beside 3 Ga (1 of them tetrahedral). In r²SCAN, TASK and LAK other states lie between the host's edges, so the cell's own gap is narrower.", "r²SCAN": 0.102, "TASK": 0.097, "LAK": 0.109}, {"member": "Cl", "note": "It takes the site O 4i, beside 3 Ga (1 of them tetrahedral).", "r²SCAN": 0.0, "TASK": -0.022, "LAK": 0.007}, {"member": "Se", "note": "It takes the site O 4i, beside 3 Ga (1 of them tetrahedral). In r²SCAN, TASK and LAK other states lie between the host's edges, so the cell's own gap is narrower.", "r²SCAN": 0.11, "TASK": 0.103, "LAK": 0.118}, {"member": "Br", "note": "It takes the site O 4i, beside 3 Ga (1 of them tetrahedral).", "r²SCAN": -0.016, "TASK": -0.044, "LAK": -0.006}, {"member": "I", "note": "It takes the site O 4i, beside 3 Ga (1 of them tetrahedral).", "r²SCAN": 0.066, "TASK": 0.036, "LAK": 0.073}], "agreement": {"margin": 0.01, "all methods": {"on_each_member's_sign": {"agree": 5, "disagree": 0, "too_close_to_tell": 2}, "on_each_pair's_order": {"agree": 18, "disagree": 0, "too_close_to_tell": 3}}, "TASK against r²SCAN": {"on_each_member's_sign": {"agree": 6, "disagree": 0, "too_close_to_tell": 1}, "on_each_pair's_order": {"agree": 19, "disagree": 0, "too_close_to_tell": 2}, "mean_difference": -0.0194, "mean_absolute_difference_as_percent_of_the_mean_size": 32.7, "mean_absolute_difference_in_changes_between_members_as_percent_of_their_mean_size": 18.1}, "LAK against r²SCAN": {"on_each_member's_sign": {"agree": 5, "disagree": 0, "too_close_to_tell": 2}, "on_each_pair's_order": {"agree": 19, "disagree": 0, "too_close_to_tell": 2}, "mean_difference": 0.00514, "mean_absolute_difference_as_percent_of_the_mean_size": 10.1, "mean_absolute_difference_in_changes_between_members_as_percent_of_their_mean_size": 7.0}}}, {"quantity": "the change in the gap once the lattice is free, in eV", "methods_and_checks": ["Plane-wave PAW calculations in VASP 6.6.1 (our patched build) of ordered supercells with the undoped lattice, on r²SCAN's structures (with rVV10 in a layered host), with no spin–orbit coupling. Our own script unfolds their bands onto the host's. None of these functionals has the carriers' dynamical screening, which narrows a real doped crystal's gap, and only the hybrid has part of their exchange. The gap's narrowing by carriers missed our check: for Si in β-Ga₂O₃ and Zn in GaAs, HSE06 gave only about 12% of that inferred from measurements, and the meta-GGAs about 5%. For 11 isovalent dopants in tetrahedral hosts and In₂O₃, HSE06's change of gap, with the lattice free, always had the measured sign, and a median error of 0.02 eV, or 18% (15 to 34% in the meta-GGAs). It missed our check on the differences between one host's dopants. The array's shape matters. For 147 dopants in two shapes of cell, scaled to one concentration, r²SCAN's change of gap differed by a median of 0.012 eV (28% of it), and for one in ten by over 0.04 eV, or more than its own size. The edges are the host's own, at a point 0.70 Å⁻¹ from Γ and at Γ, and each is the mean of any states that the dopant splits, at one k-point of the cell. Its own states, a split-off one or another valley may lie further into the gap. To that is added the undoped host's change of gap, in r²SCAN, under the strain that would free the doped cell."], "members": [{"member": "H", "note": "It takes the site O 4i, beside 3 Ga (1 of them tetrahedral). Another site or form lies close, and the other methods might prefer it.", "r²SCAN": 0.049, "TASK": 0.017, "LAK": 0.046}, {"member": "F", "note": "It takes the site O 4i, beside 3 Ga (1 of them tetrahedral). Another site or form lies close, and the other methods might prefer it.", "r²SCAN": -0.08, "TASK": -0.093, "LAK": -0.081}, {"member": "S", "note": "It takes the site O 4i, beside 3 Ga (1 of them tetrahedral). In r²SCAN, TASK and LAK other states lie between the host's edges, so the cell's own gap is narrower.", "r²SCAN": 0.045, "TASK": 0.04, "LAK": 0.052}, {"member": "Cl", "note": "It takes the site O 4i, beside 3 Ga (1 of them tetrahedral).", "r²SCAN": -0.083, "TASK": -0.105, "LAK": -0.076}, {"member": "Se", "note": "It takes the site O 4i, beside 3 Ga (1 of them tetrahedral). In r²SCAN, TASK and LAK other states lie between the host's edges, so the cell's own gap is narrower.", "r²SCAN": 0.032, "TASK": 0.024, "LAK": 0.039}, {"member": "Br", "note": "It takes the site O 4i, beside 3 Ga (1 of them tetrahedral).", "r²SCAN": -0.118, "TASK": -0.146, "LAK": -0.108}, {"member": "I", "note": "It takes the site O 4i, beside 3 Ga (1 of them tetrahedral).", "r²SCAN": -0.066, "TASK": -0.096, "LAK": -0.059}], "agreement": {"margin": 0.01, "all methods": {"on_each_member's_sign": {"agree": 7, "disagree": 0}, "on_each_pair's_order": {"agree": 16, "disagree": 0, "too_close_to_tell": 5}}, "TASK against r²SCAN": {"on_each_member's_sign": {"agree": 7, "disagree": 0}, "on_each_pair's_order": {"agree": 16, "disagree": 0, "too_close_to_tell": 5}, "mean_difference": -0.0197, "mean_absolute_difference_as_percent_of_the_mean_size": 29.2, "mean_absolute_difference_in_changes_between_members_as_percent_of_their_mean_size": 16.1}, "LAK against r²SCAN": {"on_each_member's_sign": {"agree": 7, "disagree": 0}, "on_each_pair's_order": {"agree": 18, "disagree": 0, "too_close_to_tell": 3}, "mean_difference": 0.00486, "mean_absolute_difference_as_percent_of_the_mean_size": 8.9, "mean_absolute_difference_in_changes_between_members_as_percent_of_their_mean_size": 6.3}}}, {"quantity": "the Fermi level's depth into the conduction band, in eV", "methods_and_checks": ["Plane-wave PAW calculations in VASP 6.6.1 (our patched build) of ordered supercells with the undoped lattice, on r²SCAN's structures (with rVV10 in a layered host), with no spin–orbit coupling. Our own script unfolds their bands onto the host's. The rise of the absorption edge, or of the Fermi level over the valence edge, missed our check: for 10 donors in oxides and GaN, HSE06's was always above the measured one, by a median of 0.24 eV, or 82%, and the meta-GGAs' by 0.23 to 0.29 eV. It had the right order in 39 of the 41 pairs of one lab's samples that differ by over 0.05 eV. Between two shapes of cell, for 120 donors and acceptors in r²SCAN, the dopant's effect on the Fermi level differed by a median of 0.006 eV (2% of its depth), and for one in ten by over 0.04 eV (9%). Its effect on the mass differed by under 4% of the mass for nine in ten."], "members": [{"member": "H", "note": "It takes the site O 4i, beside 3 Ga (1 of them tetrahedral). Another site or form lies close, and the other methods might prefer it.", "r²SCAN": 0.78, "TASK": 0.725, "LAK": 0.764}, {"member": "F", "note": "It takes the site O 4i, beside 3 Ga (1 of them tetrahedral). Another site or form lies close, and the other methods might prefer it.", "r²SCAN": 0.835, "TASK": 0.772, "LAK": 0.816}, {"member": "Cl", "note": "It takes the site O 4i, beside 3 Ga (1 of them tetrahedral).", "r²SCAN": 0.837, "TASK": 0.773, "LAK": 0.817}, {"member": "Br", "note": "It takes the site O 4i, beside 3 Ga (1 of them tetrahedral).", "r²SCAN": 0.838, "TASK": 0.774, "LAK": 0.817}, {"member": "I", "note": "It takes the site O 4i, beside 3 Ga (1 of them tetrahedral).", "r²SCAN": 0.835, "TASK": 0.771, "LAK": 0.814}], "agreement": {"margin": 0.03, "all methods": {"on_each_member's_sign": {"agree": 5, "disagree": 0}, "on_each_pair's_order": {"agree": 4, "disagree": 0, "too_close_to_tell": 6}}, "TASK against r²SCAN": {"on_each_member's_sign": {"agree": 5, "disagree": 0}, "on_each_pair's_order": {"agree": 4, "disagree": 0, "too_close_to_tell": 6}, "mean_difference": -0.062, "mean_absolute_difference_as_percent_of_the_mean_size": 7.5, "mean_absolute_difference_in_changes_between_members_as_percent_of_their_mean_size": null}, "LAK against r²SCAN": {"on_each_member's_sign": {"agree": 5, "disagree": 0}, "on_each_pair's_order": {"agree": 4, "disagree": 0, "too_close_to_tell": 6}, "mean_difference": -0.0194, "mean_absolute_difference_as_percent_of_the_mean_size": 2.4, "mean_absolute_difference_in_changes_between_members_as_percent_of_their_mean_size": null}}}, {"quantity": "the electrons' optical mass, in free electron masses", "methods_and_checks": ["Plane-wave PAW calculations in VASP 6.6.1 (our patched build) of ordered supercells with the undoped lattice, on r²SCAN's structures (with rVV10 in a layered host), with no spin–orbit coupling. Our own script unfolds their bands onto the host's. The masses missed our check against measured plasma energies: for 10 pairs of host and dopant, HSE06's median error was 32%, and the meta-GGAs' 19 to 34%. In HSE06, Mo in In₂O₃ got no mass, and counts as a miss. P in Ge was within 1%, Sn in In₂O₃ about 10% too light, C in GaAs 45% too heavy, and Nb in SrTiO₃ 65% too light. Two labs' masses for Al in ZnO themselves differ by a factor of 1.8. Between two shapes of cell, for 120 donors and acceptors in r²SCAN, the dopant's effect on the Fermi level differed by a median of 0.006 eV (2% of its depth), and for one in ten by over 0.04 eV (9%). Its effect on the mass differed by under 4% of the mass for nine in ten."], "members": [{"member": "H", "note": "It takes the site O 4i, beside 3 Ga (1 of them tetrahedral). Another site or form lies close, and the other methods might prefer it.", "r²SCAN": 0.408, "TASK": 0.425, "LAK": 0.411}, {"member": "F", "note": "It takes the site O 4i, beside 3 Ga (1 of them tetrahedral). Another site or form lies close, and the other methods might prefer it.", "r²SCAN": 0.389, "TASK": 0.405, "LAK": 0.393}, {"member": "Cl", "note": "It takes the site O 4i, beside 3 Ga (1 of them tetrahedral).", "r²SCAN": 0.39, "TASK": 0.406, "LAK": 0.393}, {"member": "Br", "note": "It takes the site O 4i, beside 3 Ga (1 of them tetrahedral).", "r²SCAN": 0.389, "TASK": 0.405, "LAK": 0.393}, {"member": "I", "note": "It takes the site O 4i, beside 3 Ga (1 of them tetrahedral).", "r²SCAN": 0.39, "TASK": 0.406, "LAK": 0.394}], "agreement": {"margin": 0.03, "all methods": {"on_each_member's_sign": {"agree": 5, "disagree": 0}, "on_each_pair's_order": {"agree": 0, "disagree": 0, "too_close_to_tell": 10}}, "TASK against r²SCAN": {"on_each_member's_sign": {"agree": 5, "disagree": 0}, "on_each_pair's_order": {"agree": 0, "disagree": 0, "too_close_to_tell": 10}, "mean_difference": 0.0162, "mean_absolute_difference_as_percent_of_the_mean_size": 4.1, "mean_absolute_difference_in_changes_between_members_as_percent_of_their_mean_size": null}, "LAK against r²SCAN": {"on_each_member's_sign": {"agree": 5, "disagree": 0}, "on_each_pair's_order": {"agree": 0, "disagree": 0, "too_close_to_tell": 10}, "mean_difference": 0.0036, "mean_absolute_difference_as_percent_of_the_mean_size": 0.9, "mean_absolute_difference_in_changes_between_members_as_percent_of_their_mean_size": null}}}, {"quantity": "the electrons' optical mass over that of the undoped host's rigid bands with as many, less one, in %", "methods_and_checks": ["Plane-wave PAW calculations in VASP 6.6.1 (our patched build) of ordered supercells with the undoped lattice, on r²SCAN's structures (with rVV10 in a layered host), with no spin–orbit coupling. Our own script unfolds their bands onto the host's. Between two shapes of cell, for 120 donors and acceptors in r²SCAN, the dopant's effect on the Fermi level differed by a median of 0.006 eV (2% of its depth), and for one in ten by over 0.04 eV (9%). Its effect on the mass differed by under 4% of the mass for nine in ten."], "members": [{"member": "H", "note": "It takes the site O 4i, beside 3 Ga (1 of them tetrahedral). Another site or form lies close, and the other methods might prefer it.", "r²SCAN": 5.0, "TASK": 5.0, "LAK": 5.0}, {"member": "F", "note": "It takes the site O 4i, beside 3 Ga (1 of them tetrahedral). Another site or form lies close, and the other methods might prefer it.", "r²SCAN": 0.0, "TASK": 0.0, "LAK": 0.0}, {"member": "Cl", "note": "It takes the site O 4i, beside 3 Ga (1 of them tetrahedral).", "r²SCAN": 0.0, "TASK": 0.0, "LAK": 0.0}, {"member": "Br", "note": "It takes the site O 4i, beside 3 Ga (1 of them tetrahedral).", "r²SCAN": 0.0, "TASK": 0.0, "LAK": 0.0}, {"member": "I", "note": "It takes the site O 4i, beside 3 Ga (1 of them tetrahedral).", "r²SCAN": 0.0, "TASK": 0.0, "LAK": 0.0}], "agreement": {"margin": 8.0, "all methods": {"on_each_member's_sign": {"agree": 0, "disagree": 0, "too_close_to_tell": 5}, "on_each_pair's_order": {"agree": 0, "disagree": 0, "too_close_to_tell": 10}}, "TASK against r²SCAN": {"on_each_member's_sign": {"agree": 0, "disagree": 0, "too_close_to_tell": 5}, "on_each_pair's_order": {"agree": 0, "disagree": 0, "too_close_to_tell": 10}, "mean_difference": 0.0, "mean_absolute_difference_as_percent_of_the_mean_size": null, "mean_absolute_difference_in_changes_between_members_as_percent_of_their_mean_size": null}, "LAK against r²SCAN": {"on_each_member's_sign": {"agree": 0, "disagree": 0, "too_close_to_tell": 5}, "on_each_pair's_order": {"agree": 0, "disagree": 0, "too_close_to_tell": 10}, "mean_difference": 0.0, "mean_absolute_difference_as_percent_of_the_mean_size": null, "mean_absolute_difference_in_changes_between_members_as_percent_of_their_mean_size": null}}}, {"quantity": "the rise of the vertical absorption edge with electrons, at the undoped lattice, in eV", "methods_and_checks": ["Plane-wave PAW calculations in VASP 6.6.1 (our patched build) of ordered supercells with the undoped lattice, on r²SCAN's structures (with rVV10 in a layered host), with no spin–orbit coupling. Our own script unfolds their bands onto the host's. None of these functionals has the carriers' dynamical screening, which narrows a real doped crystal's gap, and only the hybrid has part of their exchange. The rise of the absorption edge, or of the Fermi level over the valence edge, missed our check: for 10 donors in oxides and GaN, HSE06's was always above the measured one, by a median of 0.24 eV, or 82%, and the meta-GGAs' by 0.23 to 0.29 eV. It had the right order in 39 of the 41 pairs of one lab's samples that differ by over 0.05 eV."], "members": [{"member": "H", "note": "It takes the site O 4i, beside 3 Ga (1 of them tetrahedral). Another site or form lies close, and the other methods might prefer it.", "r²SCAN": 0.863, "TASK": 0.777, "LAK": 0.844}, {"member": "F", "note": "It takes the site O 4i, beside 3 Ga (1 of them tetrahedral). Another site or form lies close, and the other methods might prefer it.", "r²SCAN": 0.796, "TASK": 0.721, "LAK": 0.775}, {"member": "Cl", "note": "It takes the site O 4i, beside 3 Ga (1 of them tetrahedral).", "r²SCAN": 0.838, "TASK": 0.754, "LAK": 0.825}, {"member": "Br", "note": "It takes the site O 4i, beside 3 Ga (1 of them tetrahedral).", "r²SCAN": 0.823, "TASK": 0.733, "LAK": 0.812}, {"member": "I", "note": "It takes the site O 4i, beside 3 Ga (1 of them tetrahedral).", "r²SCAN": 0.903, "TASK": 0.809, "LAK": 0.888}], "agreement": {"margin": 0.03, "all methods": {"on_each_member's_sign": {"agree": 5, "disagree": 0}, "on_each_pair's_order": {"agree": 7, "disagree": 0, "too_close_to_tell": 3}}, "TASK against r²SCAN": {"on_each_member's_sign": {"agree": 5, "disagree": 0}, "on_each_pair's_order": {"agree": 7, "disagree": 0, "too_close_to_tell": 3}, "mean_difference": -0.0858, "mean_absolute_difference_as_percent_of_the_mean_size": 10.2, "mean_absolute_difference_in_changes_between_members_as_percent_of_their_mean_size": 17.3}, "LAK against r²SCAN": {"on_each_member's_sign": {"agree": 5, "disagree": 0}, "on_each_pair's_order": {"agree": 7, "disagree": 0, "too_close_to_tell": 3}, "mean_difference": -0.0158, "mean_absolute_difference_as_percent_of_the_mean_size": 1.9, "mean_absolute_difference_in_changes_between_members_as_percent_of_their_mean_size": 10.2}}}, {"quantity": "the lattice's mean linear strain over the dopants' density, in Å³", "methods_and_checks": ["r²SCAN in VASP 6.6.1 (our patched build): the stress of an ordered supercell, relaxed at the undoped lattice, over the host's stiffness. Against measured lattices, for 17 dopants in Si, Ge, diamond, GaAs, GaSb and two oxides, the median error in the strain over the dopants' density was 0.25 Å³, or 9%, with every sign right, which passed our check. In those oxides, Nb's in SrTiO₃ was 1% too large, and Sn's in In₂O₃ 37% too small. It has no layered host."], "members": [{"member": "H", "note": "It takes the site O 4i, beside 3 Ga (1 of them tetrahedral). Another site or form lies close, and the other methods might prefer it.", "r²SCAN": 2.17}, {"member": "F", "note": "It takes the site O 4i, beside 3 Ga (1 of them tetrahedral). Another site or form lies close, and the other methods might prefer it.", "r²SCAN": 2.6}, {"member": "S", "note": "It takes the site O 4i, beside 3 Ga (1 of them tetrahedral). In r²SCAN, TASK and LAK other states lie between the host's edges, so the cell's own gap is narrower.", "r²SCAN": 3.72}, {"member": "Cl", "note": "It takes the site O 4i, beside 3 Ga (1 of them tetrahedral).", "r²SCAN": 5.45}, {"member": "Se", "note": "It takes the site O 4i, beside 3 Ga (1 of them tetrahedral). In r²SCAN, TASK and LAK other states lie between the host's edges, so the cell's own gap is narrower.", "r²SCAN": 5.13}, {"member": "Br", "note": "It takes the site O 4i, beside 3 Ga (1 of them tetrahedral).", "r²SCAN": 6.66}, {"member": "I", "note": "It takes the site O 4i, beside 3 Ga (1 of them tetrahedral).", "r²SCAN": 8.56}]}, {"quantity": "the scattering potential for electrons, in eV Å³", "methods_and_checks": ["Plane-wave PAW calculations in VASP 6.6.1 (our patched build) of ordered supercells with the undoped lattice, on r²SCAN's structures (with rVV10 in a layered host), with no spin–orbit coupling. Our own script unfolds their bands onto the host's. The array folds host states near the conduction edge onto each other, and the dopant's self-consistent potential mixes them. The scattering potential is the root-mean-square matrix element between those that first become nearly level, about 0.92 eV from the edge and 0.56 Å⁻¹ apart, times the cell's volume. Where a second band is nearly level at the same wavevector, the mean includes the element with it too, which may be zero by symmetry. In the Born approximation the rate of scattering between them goes as its square. It isn't a mobility, and says nothing of scattering between other states. It's left out where the dopant mixes them strongly with further levels. It hasn't been checked against measurements."], "members": [{"member": "H", "note": "It takes the site O 4i, beside 3 Ga (1 of them tetrahedral). Another site or form lies close, and the other methods might prefer it.", "r²SCAN": 160.0, "TASK": 170.0, "LAK": 160.0}, {"member": "F", "note": "It takes the site O 4i, beside 3 Ga (1 of them tetrahedral). Another site or form lies close, and the other methods might prefer it.", "r²SCAN": 54.0, "TASK": 55.0, "LAK": 60.0}, {"member": "S", "note": "It takes the site O 4i, beside 3 Ga (1 of them tetrahedral). In r²SCAN, TASK and LAK other states lie between the host's edges, so the cell's own gap is narrower.", "LAK": 4.0}, {"member": "Cl", "note": "It takes the site O 4i, beside 3 Ga (1 of them tetrahedral).", "r²SCAN": 33.0, "TASK": 42.0, "LAK": 31.0}, {"member": "Se", "note": "It takes the site O 4i, beside 3 Ga (1 of them tetrahedral). In r²SCAN, TASK and LAK other states lie between the host's edges, so the cell's own gap is narrower.", "r²SCAN": 21.0, "TASK": 22.0, "LAK": 14.0}, {"member": "Br", "note": "It takes the site O 4i, beside 3 Ga (1 of them tetrahedral).", "r²SCAN": 55.0, "TASK": 68.0, "LAK": 52.0}, {"member": "I", "note": "It takes the site O 4i, beside 3 Ga (1 of them tetrahedral).", "r²SCAN": 80.0, "TASK": 98.0, "LAK": 80.0}], "agreement": {"margin": 10.0, "all methods": {"on_each_member's_sign": {"agree": 6, "disagree": 0}, "on_each_pair's_order": {"agree": 14, "disagree": 0, "too_close_to_tell": 1}}, "r²SCAN against LAK": {"on_each_member's_sign": {"agree": 6, "disagree": 0}, "on_each_pair's_order": {"agree": 14, "disagree": 0, "too_close_to_tell": 1}, "mean_difference": 1.0, "mean_absolute_difference_as_percent_of_the_mean_size": 4.5, "mean_absolute_difference_in_changes_between_members_as_percent_of_their_mean_size": 8.6}, "TASK against LAK": {"on_each_member's_sign": {"agree": 6, "disagree": 0}, "on_each_pair's_order": {"agree": 14, "disagree": 0, "too_close_to_tell": 1}, "mean_difference": 9.67, "mean_absolute_difference_as_percent_of_the_mean_size": 17.1, "mean_absolute_difference_in_changes_between_members_as_percent_of_their_mean_size": 15.8}}}]}